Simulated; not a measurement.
{"formula": "BP", "crystal": "BP", "space_group": "F-43m", "property": "how much a point defect lowers the lattice thermal conductivity", "of": {"defect": "F on P's site", "site": "4c (0.25, 0.25, 0.25)", "charge": -1, "unpaired_electrons": 1, "guest's_distance_from_that_site_in_r²SCAN_Å": 0.64, "masses_amu": {"F": 19.0, "P": 31.0}, "1e20_per_cm3_as_percent_of_the_atoms": 0.12}, "series": ["Defects on P's site in BP, at a charge of −1, as scatterers of heat", "F on P's site in BP, at each charge, as a scatterer of heat", "F on P's site in different crystals, at a charge of −1, as a scatterer of heat"], "method": {"programs": "VASP 6.6.1 for the forces, phono3py 4.13 for three-phonon scattering and the Boltzmann equation, FourPhonon 1.3 for four-phonon scattering, and our own scripts for the sum over the three lowest branches, isotope scattering (by Tamura's formula), relaxations, force constants and T-matrix", "steps": ["The defect's spin and starting structure were taken from a separate search of ours in VASP, among several structures. By that search's energies in r²SCAN, set against HSE06's band edges, this is its stable charge for Fermi levels from 1.72 to 1.96 eV above the valence-band top, in a gap of 1.96 eV.", "It was relaxed in r²SCAN in supercells of 64 and 216 sites, and from r²SCAN's structure in HSE06 and in PBEsol in 64, each at that method's own lattice constants, in a uniform background charge, with its spin held. Since one k-point can distort a defect in the small supercell, r²SCAN relaxed it there with 4 symmetric ones, and the force that one alone then leaves was taken out of the other two methods' relaxations. Its distances and stretching constants are given for the large supercell in r²SCAN, and for the small one in the other two. ", "In each of those, force constants were calculated for the guest and its first neighbours, and for any far-moved or spin-bearing atoms and their neighbours, by moves of ±0.02 Å, with symmetry used for equivalent atoms. In r²SCAN's small supercell that was done for the nearest 17 atoms, out to about the second neighbours, and every method takes the outer ones' part from there. HSE06 and PBEsol take the change from the small supercell to the large one from r²SCAN. Further out, to about 9 Å, the change in the force constants comes from the defect's strain and the pure crystal's third-order constants.", "Each phonon's rate of scattering is the T-matrix's, which holds to all orders for one defect in an endless crystal (after Mingo and others, 2010). It's averaged over the defect's orientations, multiplied by the concentration, and added to the phonon's other rates. A rate that is given for a frequency is a weighted mean over the phonons within about 12% of it, each scaled to it as the fourth power (or within about 20% and as the square, for the pure crystal's). So near a sharp resonance it can be far from the rate at that very frequency. Mass and bonds interfere, so their separate parts don't add up to the whole. A resonance here is a frequency at which one scattering channel's phase shift rises through an odd multiple of π/2, where that channel scatters as strongly as it can. It may be sharp or very broad, and is counted only if the shift goes on by at least 0.1π before it falls back. The shifts are found with the crystal's spectrum smoothed over about 0.2% of its highest frequency, so a resonance that needs a sharper feature of that spectrum, such as a flat band's edge, isn't counted. In 200 tests on coarser grids of frequencies and wavevectors, 96% gave the same result within 3%. In the others the lowest resonance moved by up to 60%, or was found on only one grid.", "The pure crystal was relaxed in each method, at 0 K and with no thermal expansion. HSE06's was relaxed in r²SCAN with the hybrid's change in the forces and stress added, as found in a supercell of 64 atoms.", "Its harmonic force constants come from moving each atom by ±0.02 Å, in r²SCAN in a supercell of 216 atoms. HSE06's and PBEsol's are those, plus the method's own difference from r²SCAN in 64 atoms. Each supercell has one k-point, away from Γ, and a cutoff of 420 eV. The dipoles' long-range part has VASP's Born charges in PBEsol, and the electronic permittivity in r²SCAN from our DFT code.", "Its third- and fourth-order constants were fitted to the forces in small, randomly shaken supercells, in r²SCAN and in PBEsol. HSE06 has no fit of its own. It takes r²SCAN's, with the third order multiplied by 1.04, the ratio of the two methods' cubic forces in one shaken supercell.", "The conductivity is the lattice's alone, with three-phonon, four-phonon and natural isotope scattering, and is a mean over directions unless one is named. Relaxation times were summed over a mesh of 29,791 wavevectors, except in the three lowest branches, which our own script summed over 6,000 distinct ones that crowd towards Γ. There the three- and four-phonon rates are interpolated, with the three-phonon ones near Γ calculated on meshes two and four times as fine. For longer waves than were calculated, both are taken to fall as the square of the frequency. What the full solution of the Boltzmann equation adds to the relaxation times' result was taken from a mesh of 9,261 wavevectors, and the tunnelling between branches was added."], "known_error": "This method missed our pass mark against measurements at 300 K. For 11 impurities that give few free carriers, r²SCAN's added thermal resistivity is typically off by a factor of 1.6, either way, where the mark was 1.5. The worst three are off by 2.5 to 3, and the conductivity itself typically by 22%. Of 21 pairs of their samples that differ clearly, 15 are in the right order. A twelfth impurity gave no result. It's much worse for dopants that give free carriers. For five in Si, 3C-SiC and GaN, the measured added resistivity is typically four times r²SCAN's, and can be far more, probably because the carriers' own scattering is left out. So these values aren't those of a crystal with that many free carriers. The change in the force constants is cut off beyond the nearest atoms, in every method alike. Against r²SCAN's own forces for a frozen sound wave, on ten dopants, that put the bonds' part of the scattering off by about 10% in the middle of the acoustic band, and by a typical factor of 1.5 (2.7 at worst) at the lowest frequencies tested, either way. Against published calculations of 12 defects, r²SCAN's added resistivity is within 40% for nine. For three shallow dopants it's about two to four times smaller than theirs, which we haven't explained."}, "results": {"r²SCAN": {"mean_conductivity_at_300_K_without_free_carriers_W_per_m_K": {"pure": 452, "1e17 per cm³": 448, "1e18 per cm³": 425, "1e19 per cm³": 318, "1e20 per cm³": 144, "1e21 per cm³": 51.9}, "defects_per_cm3_that_lower_it_by": {"a tenth": 1.9e+18, "half": 3.2e+19}, "with_1e20_defects_per_cm3": {"fall_at_300_K_percent": 68, "added_thermal_resistivity_at_300_K_m_K_per_kW": 4.7, "conductivity_at_300_K_with_part_of_the_scattering_W_per_m_K": {"the change of mass alone": 388, "the change of the bonds alone": 135}, "other_conductivities_W_per_m_K": {"at 200 K": {"pure": 903, "with_defects": 235}, "at 400 K": {"pure": 297, "with_defects": 111}, "at 600 K": {"pure": 177, "with_defects": 80.9}, "with boundaries that limit free paths to 20 nm, at 300 K": {"pure": 34.1, "with_defects": 24.5}, "with boundaries that limit free paths to 100 nm, at 300 K": {"pure": 105, "with_defects": 49.4}, "with boundaries that limit free paths to 1000 nm, at 300 K": {"pure": 272, "with_defects": 82.7}}, "below_which_half_of_the_heat_is_carried_by_relaxation_times_at_300_K": {"frequency_THz": {"pure": 5.7}, "free_path_nm": {"pure": 540}}, "mean_scattering_rates_of_phonons_at_300_K_per_ns": {"1.5 THz": {"by_the_defects": 0.2, "by_their_mass_alone": 0.0051, "by_their_bonds_alone": 0.2, "in_the_pure_crystal": 2.3}, "2 THz": {"by_the_defects": 0.66, "by_their_mass_alone": 0.016, "by_their_bonds_alone": 0.69, "in_the_pure_crystal": 4.8}, "3 THz": {"by_the_defects": 4.0, "by_their_mass_alone": 0.084, "by_their_bonds_alone": 6.1, "in_the_pure_crystal": 7.2}, "4 THz": {"by_the_defects": 26, "by_their_mass_alone": 0.28, "by_their_bonds_alone": 250, "in_the_pure_crystal": 6.8}, "6 THz": {"by_the_defects": 110, "by_their_mass_alone": 1.8, "by_their_bonds_alone": 130, "in_the_pure_crystal": 15}, "8 THz": {"by_the_defects": 140, "by_their_mass_alone": 8.9, "by_their_bonds_alone": 130, "in_the_pure_crystal": 36}}}, "lowest_resonance": {"frequency_THz": 4.7}, "the_guest's_neighbours": [{"to": "1 B", "distance_Å": 1.41, "stretching_constant_eV_per_Å2": 19.8}, {"to": "3 B", "distance_Å": 2.51, "stretching_constant_eV_per_Å2": 1.1}], "P's_neighbours_in_the_pure_crystal": [{"to": "4 B", "distance_Å": 1.96, "stretching_constant_eV_per_Å2": 9.3}], "principal_stiffnesses_against_moving_that_atom_alone_eV_per_Å2": {"F": [3.5, 3.7, 26.8], "P in the pure crystal": [23.3, 23.3, 23.3]}}, "HSE06": {"mean_conductivity_at_300_K_without_free_carriers_W_per_m_K": {"pure": 513, "1e17 per cm³": 509, "1e18 per cm³": 479, "1e19 per cm³": 348, "1e20 per cm³": 153, "1e21 per cm³": 55.3}, "defects_per_cm3_that_lower_it_by": {"a tenth": 1.7e+18, "half": 2.7e+19}, "with_1e20_defects_per_cm3": {"fall_at_300_K_percent": 70, "added_thermal_resistivity_at_300_K_m_K_per_kW": 4.6, "conductivity_at_300_K_with_part_of_the_scattering_W_per_m_K": {"the change of mass alone": 433, "the change of the bonds alone": 144}, "other_conductivities_W_per_m_K": {"at 200 K": {"pure": 1010, "with_defects": 249}, "at 400 K": {"pure": 339, "with_defects": 117}, "at 600 K": {"pure": 202, "with_defects": 85.9}, "with boundaries that limit free paths to 20 nm, at 300 K": {"pure": 35.3, "with_defects": 25.2}, "with boundaries that limit free paths to 100 nm, at 300 K": {"pure": 112, "with_defects": 50.9}, "with boundaries that limit free paths to 1000 nm, at 300 K": {"pure": 305, "with_defects": 84.8}}, "below_which_half_of_the_heat_is_carried_by_relaxation_times_at_300_K": {"frequency_THz": {"pure": 5.9}, "free_path_nm": {"pure": 550}}, "mean_scattering_rates_of_phonons_at_300_K_per_ns": {"1.5 THz": {"by_the_defects": 0.21, "by_their_mass_alone": 0.0049, "by_their_bonds_alone": 0.21, "in_the_pure_crystal": 2.2}, "2 THz": {"by_the_defects": 0.68, "by_their_mass_alone": 0.016, "by_their_bonds_alone": 0.73, "in_the_pure_crystal": 4.2}, "3 THz": {"by_the_defects": 4.2, "by_their_mass_alone": 0.082, "by_their_bonds_alone": 6.7, "in_the_pure_crystal": 6.2}, "4 THz": {"by_the_defects": 31, "by_their_mass_alone": 0.27, "by_their_bonds_alone": 240, "in_the_pure_crystal": 6.6}, "6 THz": {"by_the_defects": 110, "by_their_mass_alone": 1.7, "by_their_bonds_alone": 140, "in_the_pure_crystal": 12}, "8 THz": {"by_the_defects": 140, "by_their_mass_alone": 8.7, "by_their_bonds_alone": 140, "in_the_pure_crystal": 32}}}, "lowest_resonance": {"frequency_THz": 4.6}, "the_guest's_neighbours": [{"to": "1 B", "distance_Å": 1.4}, {"to": "1 B", "distance_Å": 2.47}, {"to": "2 B", "distance_Å": 2.5}], "P's_neighbours_in_the_pure_crystal": [{"to": "4 B", "distance_Å": 1.96, "stretching_constant_eV_per_Å2": 10.1}], "principal_stiffnesses_against_moving_that_atom_alone_eV_per_Å2": {"F": [3.5, 3.6, 28.4], "P in the pure crystal": [24.1, 24.1, 24.1]}}, "PBEsol": {"mean_conductivity_at_300_K_without_free_carriers_W_per_m_K": {"pure": 475, "1e17 per cm³": 471, "1e18 per cm³": 438, "1e19 per cm³": 307, "1e20 per cm³": 130, "1e21 per cm³": 46.3}, "defects_per_cm3_that_lower_it_by": {"a tenth": 1.4e+18, "half": 2.3e+19}, "with_1e20_defects_per_cm3": {"fall_at_300_K_percent": 73, "added_thermal_resistivity_at_300_K_m_K_per_kW": 5.6, "conductivity_at_300_K_with_part_of_the_scattering_W_per_m_K": {"the change of mass alone": 405, "the change of the bonds alone": 125}, "other_conductivities_W_per_m_K": {"at 200 K": {"pure": 938, "with_defects": 211}, "at 400 K": {"pure": 314, "with_defects": 100}, "at 600 K": {"pure": 187, "with_defects": 73.7}, "with boundaries that limit free paths to 20 nm, at 300 K": {"pure": 33.5, "with_defects": 23.6}, "with boundaries that limit free paths to 100 nm, at 300 K": {"pure": 104, "with_defects": 46.1}, "with boundaries that limit free paths to 1000 nm, at 300 K": {"pure": 280, "with_defects": 73.0}}, "below_which_half_of_the_heat_is_carried_by_relaxation_times_at_300_K": {"frequency_THz": {"pure": 5.5}, "free_path_nm": {"pure": 600}}, "mean_scattering_rates_of_phonons_at_300_K_per_ns": {"1.5 THz": {"by_the_defects": 0.33, "by_their_mass_alone": 0.0056, "by_their_bonds_alone": 0.34, "in_the_pure_crystal": 2.5}, "2 THz": {"by_the_defects": 1.1, "by_their_mass_alone": 0.018, "by_their_bonds_alone": 1.3, "in_the_pure_crystal": 4.5}, "3 THz": {"by_the_defects": 8.6, "by_their_mass_alone": 0.093, "by_their_bonds_alone": 26, "in_the_pure_crystal": 5.9}, "4 THz": {"by_the_defects": 160, "by_their_mass_alone": 0.31, "by_their_bonds_alone": 80, "in_the_pure_crystal": 6.4}, "6 THz": {"by_the_defects": 140, "by_their_mass_alone": 2.2, "by_their_bonds_alone": 150, "in_the_pure_crystal": 13}, "8 THz": {"by_the_defects": 140, "by_their_mass_alone": 10, "by_their_bonds_alone": 130, "in_the_pure_crystal": 41}}}, "lowest_resonance": {"frequency_THz": 4.3}, "the_guest's_neighbours": [{"to": "1 B", "distance_Å": 1.44}, {"to": "2 B", "distance_Å": 2.42}, {"to": "1 B", "distance_Å": 2.51}], "P's_neighbours_in_the_pure_crystal": [{"to": "4 B", "distance_Å": 1.96, "stretching_constant_eV_per_Å2": 9.5}], "principal_stiffnesses_against_moving_that_atom_alone_eV_per_Å2": {"F": [2.9, 3.2, 20.7], "P in the pure crystal": [22.4, 22.4, 22.4]}}}, "agreement": "At 300 K, 1e20 of these defects per cm³ lower the mean conductivity by 68% in r²SCAN, 70% in HSE06 and 73% in PBEsol. So the methods roughly agree on the added resistivity, whose largest value is 1.21 times the smallest. Beside that of the P that it replaces, the guest's mean stiffness is 51% lower in r²SCAN, 51% lower in HSE06 and 60% lower in PBEsol. In every method the change of the bonds alone scatters more than that of mass. The lowest resonance is at 4.7 THz in r²SCAN, 4.6 THz in HSE06 and 4.3 THz in PBEsol.", "structure": {"host": {"cell_in_Å": {"r²SCAN": {"a": 4.532}, "HSE06": {"a": 4.516}, "PBEsol": {"a": 4.521}}, "sites_in_r²SCAN": [["B", "4a", 0.0, 0.0, 0.0], ["P", "4c", 0.25, 0.25, 0.25]], "starting_structure": "a measured one from the Crystallography Open Database"}, "the_guest's_place_in_r²SCAN_as_fractions_of_the_cell": [0.168, 0.168, 0.171], "nearby_atoms_in_r²SCAN_in_Å_from_the_guest_with_x_along_a_and_y_in_the_plane_of_a_and_b": [["F", 0.0, 0.0, 0.0], ["B", -0.81, -0.81, -0.82], ["B", 1.65, 1.65, -0.9], ["B", 1.68, -0.9, 1.64], ["B", -0.9, 1.68, 1.64], ["P", -1.92, -1.92, 0.35], ["P", -1.92, 0.37, -1.93], ["P", 0.37, -1.92, -1.93], ["P", 0.38, -1.89, 2.62], ["P", -1.89, 0.38, 2.62], ["P", 0.37, 2.63, -1.9], ["P", 2.65, -1.89, 0.36], ["P", 2.63, 0.37, -1.9], ["P", -1.89, 2.65, 0.36], ["B", -0.76, -3.02, 1.49], ["B", -3.02, -0.76, 1.49], ["B", 1.5, -3.02, -0.77], ["B", -3.02, 1.5, -0.77], ["B", -0.76, 1.5, -3.04], ["B", 1.5, -0.76, -3.04]]}, "notes": {"on all the methods": ["These values are for this defect alone, spread at random, with no clusters or precipitates. The higher concentrations may be far more than the crystal can dissolve.", "A charged defect comes with free carriers or with other defects that balance its charge, and their own scattering is left out, as is any heat that carriers conduct. For a shallow dopant, the free carriers can scatter more than the dopant does.", "Scattering by the defect's spin, or by its hopping between equivalent distortions, is left out.", "In r²SCAN the guest has moved 0.6 Å off the site of the P that it replaces, so it isn't a plain substitution.", "Spin–orbit coupling is left out.", "In r²SCAN, the added resistivity at 1e20 per cm³ changes by 0.3% without the finest mesh of wavevectors, by relaxation times, and by 1.3% if the second neighbours' own force constants come from the strain alone.", "In the small supercell, one k-point leaves a force of up to 0.13 eV/Å in r²SCAN on the structure that was relaxed with several. So the defect feels its periodic images strongly there, and the other methods' differences from r²SCAN are less sure.", "The pure crystal's own force constants and scattering rates were calculated once beforehand, in 77 core-hours, which the runs below leave out.", "VASP prints its BRMIX warning once in a charged cell's first, rough run, since that starts from neutral atoms' density. That one is harmless."]}, "run_times": ["r²SCAN relaxation in VASP, 2 runs (64 to 216 atoms): 391 to 1,261 s each on 32 vCPUs (AMD EPYC, Intel Xeon).", "r²SCAN relaxation in VASP (64 atoms): 51 s on 16 vCPUs (AMD EPYC).", "r²SCAN force constants in VASP, 2 runs (64 atoms): 161 to 1,507 s each on 16 vCPUs (AMD EPYC).", "the change in the force constants, and the supercell's stability, 4 runs: 1 to 2 s each on 4 vCPUs (AMD EPYC, Intel Xeon).", "r²SCAN force constants in VASP, 7 runs (216 atoms): 876 to 1,474 s each on 32 vCPUs (AMD EPYC, Intel Xeon).", "the T-matrix, and the Boltzmann equation in phono3py, 3 runs: 282 to 416 s each on 16 vCPUs (AMD EPYC, Intel Xeon).", "the scattering's phase shifts, for any resonances, 3 runs: 82 to 93 s each on 16 vCPUs (AMD EPYC).", "HSE06 relaxation in VASP (64 atoms): 249 s on 16 vCPUs (Intel Xeon).", "HSE06 single point, with the orbitals' phases, in VASP (64 atoms): 150 s on 16 vCPUs (Intel Xeon).", "HSE06 force constants in VASP, 3 runs (64 atoms): 1,257 to 1,666 s each on 16 vCPUs (Intel Xeon).", "PBEsol relaxation in VASP (64 atoms): 85 s on 16 vCPUs (Intel Xeon).", "PBEsol force constants in VASP (64 atoms): 666 s on 16 vCPUs (AMD EPYC)."]}